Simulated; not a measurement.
{"formula": "LiPt(SO4)2", "space_group": "C2/m", "property": "refractive index and optical absorption", "method": {"name": "r²SCAN by independent particles, moved to HSE06's gap, without excitons, local fields, phonons or spin–orbit coupling", "program": "dft", "known_error": "We have no test on magnets, and in our tests on 54 other crystals with direct gaps over 1.2 eV, it missed the refractive index measured below the gap by 3% on average."}, "notes": ["In a magnet one shift for all transitions is crude, and those within an ion's own shell, which colour many such crystals, are missing. If p, d or f levels of Pt form a band edge, spin–orbit coupling mixes them, which can brighten a weak or forbidden transition, though not one that parity forbids, and can shrink the spread between polarisations.", "Spin–orbit coupling, which is left out, may change the gap and this spectrum.", "The onsets share the error of HSE06's gap. In our one test on a magnet of a 4d or 5d metal HSE06's gap was about 2 eV wider than the measured one, and in 44 magnetic insulators of 3d metals it missed by 0.7 eV on average.", "The remaining notes are on the crystal's structure and ground state.", "The magnetic orders were compared without spin–orbit coupling, which is strong on Pt, and can change which is lowest.", "r²SCAN can choose the wrong magnetic order, or give one to a crystal that really has none."], "caution": "The crystal's structure or ground state is in some doubt; see the notes after the results.", "structure": {"cell": {"a": 8.308, "b": 5.126, "c": 6.585, "beta": 95.78}, "sites": [["Li", "2a", 0, 0, 0], ["Pt", "2c", 0, 0, 0.5], ["S", "4i", 0.3467, 0, 0.2723], ["O", "4i", 0.2363, 0, 0.0903], ["O", "4i", 0.2752, 0, 0.4652], ["O", "8j", 0.0424, 0.2621, 0.734]], "relaxed_in": "r²SCAN", "starting_structure": "a calculated one from the Alexandria database"}, "values": {"refractive_index_at_long_wavelengths": 1.87, "electronic_permittivity": 3.5, "refractive_index_at_589_nm": 1.94, "refractive_index_at_589_nm_by_polarisation": {"at 25° from c": 1.88, "along b": 1.96, "at 31° from a": 1.98}, "birefringence_at_long_wavelengths": 0.069, "birefringence_at_589_nm": 0.093, "abbe_number": null, "onset_of_direct_absorption_at_1_per_μm_eV": 2.85, "onset_above_band_gap_eV": 0.28, "onset_of_direct_absorption_at_10_per_μm_eV": 2.9, "direct_absorption_at_589_nm_per_μm": 0, "efficiency_of_an_ideal_solar_cell_0.5_μm_thick_by_direct_absorption_percent": 5.9}, "ground_state": {"method": "r²SCAN", "program": "dft", "energy_above_hull_meV_per_atom": 38, "magnetic_order": "antiferromagnetic"}, "notes_on_the_results": {"notes": ["Every transition is moved up by 1.31 eV, which makes the least direct gap 2.63 eV, as in HSE06. The band gap in HSE06 is 2.57 eV, and without phonons nothing is absorbed between the two.", "The transition across r²SCAN's least direct gap is forbidden or nearly so: its Kane energy 2|p|²/m is under 0.01 eV. No transition at that point up to 3.0 eV higher has a mean Kane energy of 1 eV.", "Some polarisation reaches 1 per μm at 2.83 eV, and at 4.09 eV all of them do, a spread of 1.27 eV. The first polarisation lies at 5° from a and the last at 19° from c, 82° apart. In between, the strongest absorption falls back to 1.7 per μm, at 3.33 eV.", "Up to 10 eV, the mean ε₂, smoothed by 0.1 eV, has peaks of 1.2 at 2.9 eV, 2.7 at 4.7 eV, 2.1 at 7.1 eV and 2.1 at 9.8 eV.", "The mean index rises by 0.0841 from 656 to 486 nm, for an Abbe number of 11.2, which doesn't count, since the crystal absorbs at or near those wavelengths.", "Sunlight (AM1.5G) offers 5.4 mA/cm² above the band gap of 2.57 eV, of which a film 500 nm thick on a mirror, with no reflection at its front, absorbs 2.8 by direct transitions. With only the radiative loss of a perfect absorber with that gap, a film's efficiency would be 5.9%.", "The remaining notes are on the crystal's structure and ground state.", "Without a U, the gap in r²SCAN of a compound with moments on an open d shell can be several times too narrow."]}, "run_times": {"this_property": ["HSE06 single point with band energies (24 atoms, 36 k-points, bands at 4 k-points, spin-polarised): 69 s on 16 vCPUs (Intel Xeon).", "r²SCAN single point with independent-particle optics (24 atoms, 144 k-points, 155 bands, k·p interpolation between the k-points, spin-polarised): 1.9 min on 16 vCPUs (Intel Xeon).", "r²SCAN single point with independent-particle optics (24 atoms, 144 k-points, 1 k-point for the optics, 40 empty bands, spin-polarised): 37 s on 16 vCPUs (Intel Xeon).", "Together these used 58 vCPU-minutes."]}}